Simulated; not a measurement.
{"formula": "Rb2Cu2NiCl6", "space_group": "P-1", "property": "electric field gradients and quadrupole couplings", "method": {"name": "r²SCAN+U+rVV10 (U = 2.4 eV on Ni)", "program": "our DFT code", "known_error": "In our tests on 74 crystals, none a known magnet or with a U, 83 quadrupole couplings lay typically 10% from the measured ones, but small ones can be far off, and in four salts with nearly degenerate d orbitals Fe's Mössbauer splittings were mostly 1.6 to 3 times too large."}, "notes": ["The gradients are for atoms at rest. Vzz is the tensor's principal value of largest size. A coupling is the size of eQVzz/h, for the isotope's tabulated quadrupole moment Q (Stone, IAEA, INDC(NDS)-0833, 2021). A site's number counts its element's sites in the structure's order.", "The gradient at Ni is less sure than the known error says. In our repeats of gradients over 0.3 × 10²¹ V/m² that passed our other checks, our DFT code's and VASP's sizes differed by over a quarter at 17 of 48 sites of Ni and 12 of 44 of Ir, against 4% of all others.", "The gradients are those of the magnetic state, whose order, uneven filling of the orbitals or slight distortion can give a site a gradient or an asymmetry that the structure's symmetry forbids. Where it makes a site's atoms differ, the largest is given. An NQR line leaves out the hyperfine field of that order, which would split it.", "The remaining notes are on the crystal's structure and ground state.", "r²SCAN binds monovalent Cu in halides too weakly against divalent Cu and the metal, by 0.3 to 0.5 eV for each Cu atom in our tests against measurement. So it makes the real CuCl, CuBr and CuI unstable, and halides with less Cu too stable.", "In our tests on five chlorides and bromides, the gap in r²SCAN with a U was up to 1.5 eV too narrow.", "r²SCAN+U+rVV10 can choose the wrong magnetic order, or give one to a crystal that really has none."], "caution": "Some of these results are doubtful; see the notes after them.", "structure": {"cell": {"a": 6.341, "b": 6.892, "c": 7.055, "alpha": 61.15, "beta": 78.83, "gamma": 86.3}, "sites": [["Rb", "2i", 0.2393, 0.3576, 0.2901], ["Cu", "2i", 0.484, 0.1117, 0.7943], ["Ni", "1a", 0, 0, 0], ["Cl", "2i", 0.1701, 0.8483, 0.315], ["Cl", "2i", 0.2264, 0.3398, 0.8236], ["Cl", "2i", 0.2721, 0.8466, 0.8145]], "relaxed_in": "r²SCAN+U+rVV10 (U = 2.4 eV on Ni)", "starting_structure": "a calculated one from the Alexandria database"}, "values": {"sites": {"Rb": {"Vzz_1e21_V_per_m2": 1.74, "asymmetry": 0.31, "isotope": "87Rb", "quadrupole_coupling_size_MHz": 5.61, "highest_NQR_line_MHz": 2.85}, "Cu": {"Vzz_1e21_V_per_m2": 11.9, "asymmetry": 0.05, "Vzz_axis": "at 84° to its shortest bond (to Cl)", "isotope": "63Cu", "quadrupole_coupling_size_MHz": 63.3, "highest_NQR_line_MHz": 31.6}, "Ni": {"Vzz_1e21_V_per_m2": -1.41, "asymmetry": 0.38, "isotope": "61Ni", "quadrupole_coupling_size_MHz": 5.54, "highest_NQR_line_MHz": 2.84}, "Cl1": {"Vzz_1e21_V_per_m2": -8.68, "asymmetry": 0.96, "isotope": "35Cl", "quadrupole_coupling_size_MHz": 17.1, "highest_NQR_line_MHz": 9.81}, "Cl2": {"Vzz_1e21_V_per_m2": -7.24, "asymmetry": 0.2, "isotope": "35Cl", "quadrupole_coupling_size_MHz": 14.3, "highest_NQR_line_MHz": 7.2}, "Cl3": {"Vzz_1e21_V_per_m2": -6.9, "asymmetry": 0.06, "isotope": "35Cl", "quadrupole_coupling_size_MHz": 13.6, "highest_NQR_line_MHz": 6.82}}}, "ground_state": {"method": "r²SCAN+U+rVV10", "program": "our DFT code", "energy_above_hull_meV_per_atom": 37, "magnetic_order": "antiferromagnetic"}, "notes_on_the_results": {"notes": ["By Löwdin's projections, Cu's d orbitals hold 9.84 electrons, and dxy + dx²−y² − (dxz + dyz)/2 − dz² is +0.02, with z along the axis of Vzz. These counts move charge from anions to cations, so they compare only between sites with like neighbours, and to about 0.03 electron. A positive imbalance makes Vzz more positive, but uneven p orbitals, which aren't counted, often outweigh it.", "Where the asymmetry is near 1, Vzz's sign and axis say little.", "The remaining notes are on the crystal's structure and ground state.", "The crystal's relaxation began in space group C2/m with 11 atoms in the primitive cell, and didn't keep that symmetry."]}, "run_times": {"this_property": ["Our DFT code, r²SCAN+U+rVV10 single point with electric field gradients (22 atoms, 90 k-points, spin-polarised): 98 s on 16 vCPUs (Intel Xeon).", "Our DFT code, r²SCAN+U+rVV10 single point (22 atoms, 90 k-points, spin-polarised): 3.6 min on 16 vCPUs (Intel Xeon).", "Together these used 85 vCPU-minutes."]}}